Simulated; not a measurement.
{"fragment": "O", "formula": "O", "face": "C54-TiSi₂(111)", "about": "Part of a network of reactions for the thermal atomic layer deposition of TiSi2 on itself. The slab was cut from the crystal at rev-vdW-DF2's lattice (a = 4.805, b = 8.267, c = 8.541 Å), and is 6.9 Å thick, with its lowest 42% of atoms held and Si outermost. In rev-vdW-DF2 it had the lowest surface energy of 26 endings of 9 low-index faces that aren't polar, each in its smallest cell, at chemical potentials midway between those of the film's equilibria with its two neighbouring solids. In rev-vdW-DF2's tests of this slab with Cl, CO and an adatom, a finer k-mesh than the energies' moved an energy of adsorption by up to 0.01 eV (1.1%), a wider cell (where the site was the same) by 0.006 eV (0.5%), and more held layers by 0.04 eV (3.5%), where the percentages are of those energies' mean size. The film is taken to be this form of the crystal, though it may grow in another, or be amorphous.", "method": "Plane-wave PAW DFT. rev-vdW-DF2 made the structures and vibrations, from starts that learned potentials proposed, and r²SCAN+rVV10, optB88-vdW and RPBE are single points on those structures. optB88-vdW is close kin to rev-vdW-DF2, so their agreement shows little, and RPBE has no dispersion, so it binds large fragments too weakly. A star marks what is adsorbed. Each fragment is alone in its cell on a clean face, where a film that grows is crowded and rough. Energies are electronic, with no zero-point energy unless they say so. The slab is Ti24Si48, with its lowest 30 atoms held, in a cell of 1.36 nm² by 20 Å, with a dipole correction. Its k-mesh is 2×2 shifted for structures and 3×3 for energies, which are extrapolated from a Gaussian smearing of 0.2 eV. Each energy had a search for lower electronic states. rev-vdW-DF2's also tested for a magnet, and the other methods have spin only where it found one. Free molecules and solids were relaxed in rev-vdW-DF2 too, in cells and meshes of their own, and each method has one cutoff for them and the slab. Atoms count as bonded within 1.22 times the sum of their covalent radii plus 0.1 Å, and hollows of different stacking aren't told apart. Wavenumbers are with the slab held still, so by the reduced mass the stretch of a bond to one of its atoms is too low, by up to about half where that atom is much the lighter.", "search": "The learned potential PET-MAD relaxed 32 starts, which were made by docking it at random sites. Another learned potential relaxed 48 more starts. DFT relaxed 5 of the proposed structures.", "known_errors": ["Against 9 binding energies of H, O and small molecules on Ru, Rh and Ir, derived from measurements, the mean absolute error was 0.33 eV (29% of the mean size) in rev-vdW-DF2, 0.49 (43%) in r²SCAN+rVV10, 0.33 (29%) in optB88-vdW and 0.29 (25%) in RPBE. In rev-vdW-DF2, all of them were too strong. RPBE's error is mostly that of NH₃ and two alkanes, which it binds too weakly or not at all. In rev-vdW-DF2, 7 differences between them of over 0.2 eV (0.61 on average) were 25% off, and 100% had the right sign. So rev-vdW-DF2 missed our pass mark (0.2 eV and 25%, with differences under 50% off and 85% right in sign). Trends between faces are barely tested. No measured case had a halogen, a precursor or a large ligand, or was on Mo or a compound.", "A random 75 early fragments were searched again, about three times as hard and from another seed. In rev-vdW-DF2 that found a state over 0.1 eV lower (3% of a mean formation energy) in 6 of them, by at most 0.8 eV. The larger ones among them had had about 50 to 65 starts on PET-MAD, where later ones have 112."], "formation_energy_eV": {"reaction": "H2O(g) → O* + H2(g)", "rev-vdW-DF2": -1.11, "r²SCAN+rVV10": -1.12, "optB88-vdW": -1.21, "RPBE": -0.74, "range": "0.47 eV, 45% of their mean size (0.10 eV without RPBE)", "signs": "agree"}, "in_rev-vdW-DF2": {"bonded": "O to 1 Si and 1 Ti", "bonds_to_the_slab_Å": {"O1–Si(s)": [1.64], "O1–Ti(s)": [1.92]}, "bader_charge_e": -1.41, "work_function_eV": {"clean": 4.68, "with_it": 4.75}, "d_band_centre_of_the_bonded_atoms_when_clean_eV": 1.13, "largest_move_of_a_slab_atom_Å": 0.47, "wavenumbers_cm-1": "163 437 664", "poses_and_their_eV_above_it_on_the_structures_mesh": [["O to 1 Si and 1 Ti", 0.0], ["O to 1 Si and 2 Ti", 0.05], ["O to 2 Si and 1 Ti", 0.16], ["O to 2 Si and 2 Ti", 0.37], ["O to 1 Si and 2 Ti", 0.4]], "structure_Å": "O1 0.00 0.00 0.79; Ti(s) 0.75 0.72 -0.82; Si(s) -0.75 -1.31 0.16"}, "run_times": ["a search for a fragment's poses with the learned potential PET-MAD (73 atoms): 53 s on 16 vCPUs (AMD EPYC).", "relaxations with a learned potential, and not DFT (73 atoms): 4 s on one shared H100.", "rev-vdW-DF2 relaxation of a slab, 6 runs (72 to 73 atoms): 25 to 75 s each on 16 vCPUs (AMD EPYC, Intel Xeon).", "rev-vdW-DF2 single point on a slab, with a search for lower electronic states, 4 runs (72 to 73 atoms): 29 to 562 s each on 16 vCPUs (AMD EPYC, Intel Xeon).", "r²SCAN+rVV10 single point on a slab, with a search for lower electronic states, 2 runs (72 to 73 atoms): 90 to 122 s each on 16 vCPUs (AMD EPYC, Intel Xeon).", "optB88-vdW single point on a slab, with a search for lower electronic states, 2 runs (72 to 73 atoms): 29 to 30 s each on 16 vCPUs (AMD EPYC).", "RPBE single point on a slab, with a search for lower electronic states, 2 runs (72 to 73 atoms): 24 to 27 s each on 16 vCPUs (AMD EPYC, Intel Xeon).", "rev-vdW-DF2 force constants of an adsorbate by finite differences in the DFT code (73 atoms): 90 s on 16 vCPUs (Intel Xeon)."]}